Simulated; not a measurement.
{"formula": "Sr2Pd2Sb", "space_group": "C2/c", "property": "Bader charges", "method": {"name": "r²SCAN+rVV10, with Bader's analysis of the density", "program": "our DFT code", "known_error": "In our tests on over 100 crystals, our DFT code's and VASP's mean charges of an element differed by 0.01 e in the median, and by about 0.3 e at most, in perchlorates, where our DFT code's match a calculation with all the electrons."}, "notes": ["A Bader charge is not an oxidation state: in a salt it's usually smaller, and in an alloy it also counts how the atoms share the space.", "Our own script averages the atoms' charges, and gives any maximum of the density on a bond between two like atoms of a non-metal or metalloid to those atoms.", "Electrons between the atoms, as in an electride, count as an atom's unless the density has a maximum there.", "The values leave out spin–orbit coupling."], "structure": {"cell": {"a": 10.147, "b": 5.891, "c": 8.494, "beta": 103.39}, "sites": [["Sr", "8f", 0.1492, 0.1449, 0.1508], ["Pd", "8f", 0.1306, 0.3748, 0.4931], ["Sb", "4e", 0, 0.6604, 0.25]], "relaxed_in": "r²SCAN+rVV10", "starting_structure": "a calculated one from the Alexandria database"}, "values": {"mean_charges_e": {"Sr": 1.34, "Pd": -0.94, "Sb": -0.79}, "mean_basin_volumes_Å3": {"Sr": 19.3, "Pd": 26.0, "Sb": 32.9}}, "ground_state": {"method": "r²SCAN+rVV10", "program": "our DFT code", "energy_above_hull_meV_per_atom": 57, "magnetic_order": "none"}, "run_times": {"this_property": ["Our DFT code, r²SCAN+rVV10 single point with Bader charges (10 atoms, 405 k-points): 20 s on 16 vCPUs (AMD EPYC)."]}}